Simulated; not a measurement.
{"formula": "Cd5TeS4", "space_group": "P3m1", "property": "band gap under pressure", "method": {"name": "r²SCAN+rVV10, from cells of slightly less and more volume with the shape and atoms relaxed, at 0 K", "program": "dft", "known_error": "In our tests of r²SCAN on nine mostly stiff crystals without moments, the gap's dE/d ln V was on average 1.0 eV from the measured one and its dE/dP 7 meV per GPa, though a soft crystal's error per GPa can be many times that."}, "notes": ["The remaining notes are on the crystal's structure and ground state.", "With spin–orbit coupling a gap in r²SCAN+rVV10 is usually too narrow, so it needn't be nearer the real one than the gap without."], "caution": "Some of these results are doubtful; see the notes after them.", "structure": {"cell": {"a": 4.233, "c": 34.508}, "sites": [["Cd", "1a", 0, 0, 0], ["Cd", "1a", 0, 0, 0.1915], ["Cd", "1a", 0, 0, 0.3827], ["Cd", "1a", 0, 0, 0.5739], ["Cd", "1a", 0, 0, 0.7868], ["Cd", "1b", "1/3", "2/3", 0.0959], ["Cd", "1b", "1/3", "2/3", 0.2871], ["Cd", "1b", "1/3", "2/3", 0.4783], ["Cd", "1b", "1/3", "2/3", 0.6689], ["Cd", "1b", "1/3", "2/3", 0.8821], ["Te", "1a", 0, 0, 0.7051], ["Te", "1a", 0, 0, 0.9183], ["S", "1a", 0, 0, 0.1178], ["S", "1a", 0, 0, 0.309], ["S", "1a", 0, 0, 0.5002], ["S", "1b", "1/3", "2/3", 0.0222], ["S", "1b", "1/3", "2/3", 0.2134], ["S", "1b", "1/3", "2/3", 0.4046], ["S", "1b", "1/3", "2/3", 0.5959], ["S", "1b", "1/3", "2/3", 0.809]], "relaxed_in": "r²SCAN+rVV10", "starting_structure": "a calculated one from the Materials Project"}, "values": {"gap_slope_with_pressure_meV_per_GPa": 0.8, "gap_slope_with_log_volume_eV": -0.04, "least_direct_gap_slope_with_log_volume_eV": -0.04, "hydrostatic_bulk_modulus_GPa": 57.1}, "ground_state": {"method": "r²SCAN+rVV10", "program": "dft", "energy_above_hull_meV_per_atom": 31, "band_gap_eV": 0.12, "band_gap_with_spin_orbit_eV": 0.0, "magnetic_order": "none"}, "notes_on_the_results": {"notes": ["With 1% less and more volume (steps of 0.01 in ln V), and the shape and atoms relaxed, the pressure changes by +0.58 and −0.56 GPa, which is a bulk modulus of 57.1 GPa. Each 1% of volume changes a by 0.34% and c by 0.32%.", "The r²SCAN+rVV10 gap changes by 0 meV when squeezed and by −1 meV when stretched, so dE/d ln V is −0.04 eV and dE/dP is 0.8 meV per GPa.", "The gap stays direct, so the least direct gap has nearly the same slope.", "A slope of under 1 eV in the volume is within the method's error, so even its sign is unsure.", "Spin–orbit coupling closes the gap in r²SCAN+rVV10, so these values, which leave it out, may be far off.", "The remaining notes are on the crystal's structure and ground state.", "Another structure of this formula, one from the Materials Project in space group I-4m2, lies 8 meV per atom below the crystal.", "In r²SCAN+rVV10, a gap as narrow as this crystal's is often half the real one, or less."]}, "run_times": {"this_property": ["r²SCAN+rVV10 relaxation in a fixed cell, 5 runs (20 atoms, 144 k-points): from 18 s (1 step) to 56 s (5 steps) on 16 vCPUs (AMD EPYC), summing to 2.9 min.", "r²SCAN+rVV10 single point with band energies, 3 runs (20 atoms, 64 k-points, bands at 52 k-points): 21 to 27 s each on 16 vCPUs, summing to 73 s.", "Together these used 66 vCPU-minutes."]}}